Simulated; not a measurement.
{"material": "amorphous Lu₀.₇Ga₀.₃O₁.₀₉N₀.₂₇ on Si", "family": "amorphous insulators on silicon, germanium and other cubic channels", "design": {"channel": "Si", "host": "Lu", "guest": "Ga", "share": 0.3, "nitrogen": 0.2}, "what": "one periodic stack of amorphous Lu₀.₇Ga₀.₃O₁.₀₉N₀.₂₇ and Si(001), with two interfaces", "formula": "Ga15Lu35N16O67Si88", "method": "A stack is periodic, with two abrupt interfaces on Si(001), and has no native oxide, interlayer, hydrogen or fixed charge. The insulator has just enough extra anions to take the electrons of the faces' cut bonds. The insulator was melted and quenched between the faces by the learned potential PET-MAD, with every mass set to 25 u, under restraints that keep the channel whole, its back bonds free of anions, the anions apart and the film unpolarised. Then r²SCAN relaxed it for up to about eight steps at one k-point, with the channel's inner planes held, and lined up the two sides by the potentials at their atoms. The insulator's edges are medians over 6 cells of the glass alone, which PET-MAD quenched and r²SCAN relaxed. They are from PBE0 with 1/ε∞ of exact exchange, in one snapshot of PET-MAD's zero-point and 300 K vibrations. The channel's edges are HSE06's at r²SCAN's lattice, with the valence edge raised as spin–orbit coupling raises r²SCAN's. The code is our DFT code, but for the channel's lattice and spin–orbit shift and the glass's ε∞, which are VASP's.", "check_against_measurements": {"summary": "This method failed its check, against internal photoemission from one group on 12 channels and photoemission from seven groups on silicon. Between channels, a change in the insulator's conduction edge over the channel's valence edge was 0.68 eV off (root mean square), where 0.5 was allowed and predicting no change gives 0.70. A change of insulator was 0.69 eV off for electrons, against 0.64, and 0.87 for holes, against 0.92. Without silica, both were about twice as far off as predicting no change. Against internal photoemission, the conduction edges of insulators other than silica lay 0.5 eV too low on silicon, on average, and 0.5 eV too high on germanium. Barriers for holes were 0.7 eV too high on average, and Al₂O₃'s and HfO₂'s on silicon 0.9 to 2.3 eV too high. Nine of the alloy channels weren't compared, SiGe among them. The channel's gap, which the barrier for electrons subtracts, is unchecked, as are the density, the permittivity and the bonds.", "properties": {}}, "caveats": ["The potential feels no long-range field, and it sets where the ions near the interface end up, and so the interface's dipole. Melting eight pairs again in r²SCAN moved their mean barriers by up to 0.7 eV, and the standard errors leave that out.", "A stack has a gap if r²SCAN gives it over 0.3 eV at its one k-point. The others are averaged in, and the mean is unsound if they are the majority.", "By our own rule, a cell is partly crystallised if its cations' strongest Bragg peak is over half a perfect crystal's. Glassy ones have 0.15 to 0.4 of it, and some lie between.", "The hybrid's gaps of these glasses can miss those of real films by about 2 eV either way. Silica's is 9.9 eV against a measured 8.9 (Afanas'ev and Stesmans, 2000)."], "against_photoemission": "This very pair wasn't compared. In the check's Lu₂O₃ on Si, the insulator's conduction edge over the channel's valence edge is 0.32 eV below one group's measured value, and the barrier for holes is 0.57 eV above what follows from that group's gap of the insulator. Nitrogen moves the valence edge, and this design may miss by another amount.", "this_stack": {"electron_barrier_ev": 0.568, "hole_barrier_ev": 2.508, "r2scan_gap_at_one_k_point_ev": 1.18}, "mean_of_all_stacks": {"electron_barrier_ev": 1.0, "hole_barrier_ev": 2.075, "percent_with_a_gap": 60.0}, "partly_crystallised": false, "strongest_bragg_peak_of_the_cations": 0.225, "mean_atom_of_the_channel_faces": {"bonds_to_insulator_anions": 2.0, "bonds_to_insulator_cations": 0.062, "bonds_along_the_face": 0.0, "share_with_under_four_bonds": 0.0}, "largest_force_left_ev_angstrom": 0.066, "quench_ps": 14.7, "structure_from_learned_potential": {"lattice_angstrom": [[10.88, 0.0, 0.0], [0.0, 10.88, 0.0], [0.0, 0.0, 30.789]], "sites_fractional": [["Si", 0.9693, 0.9721, 0.4417], ["Si", 0.2784, 0.2684, 0.4341], ["Si", 0.9841, 0.4916, 0.4418], ["Si", 0.2843, 0.798, 0.4478], ["Si", 0.5021, 0.9944, 0.4395], ["Si", 0.7629, 0.2955, 0.4439], ["Si", 0.4633, 0.4908, 0.4397], ["Si", 0.7677, 0.7594, 0.4443], ["Si", 0.1257, 0.3801, 0.3979], ["Si", 0.3847, 0.1231, 0.3937], ["Si", 0.1289, 0.8814, 0.4], ["Si", 0.3646, 0.6399, 0.399], ["Si", 0.6199, 0.3896, 0.3977], ["Si", 0.8645, 0.1303, 0.4033], ["Si", 0.6274, 0.8677, 0.3981], ["Si", 0.8773, 0.6282, 0.397], ["Si", 0.9983, 0.248, 0.3559], ["Si", 0.2497, 0.0022, 0.3529], ["Si", 0.0057, 0.7527, 0.3543], ["Si", 0.2489, 0.5054, 0.3537], ["Si", 0.5059, 0.2547, 0.3525], ["Si", 0.7491, 0.0007, 0.3552], ["Si", 0.5005, 0.7486, 0.3537], ["Si", 0.7511, 0.5053, 0.353], ["Si", 0.125, 0.125, 0.3092], ["Si", 0.375, 0.375, 0.3092], ["Si", 0.125, 0.625, 0.3092], ["Si", 0.375, 0.875, 0.3092], ["Si", 0.625, 0.125, 0.3092], ["Si", 0.875, 0.375, 0.3092], ["Si", 0.625, 0.625, 0.3092], ["Si", 0.875, 0.875, 0.3092], ["Si", 0.0, 0.0, 0.265], ["Si", 0.25, 0.25, 0.265], ["Si", 0.0, 0.5, 0.265], ["Si", 0.25, 0.75, 0.265], ["Si", 0.5, 0.0, 0.265], ["Si", 0.75, 0.25, 0.265], ["Si", 0.5, 0.5, 0.265], ["Si", 0.75, 0.75, 0.265], ["Si", 0.125, 0.375, 0.2209], ["Si", 0.375, 0.125, 0.2209], ["Si", 0.125, 0.875, 0.2209], ["Si", 0.375, 0.625, 0.2209], ["Si", 0.625, 0.375, 0.2209], ["Si", 0.875, 0.125, 0.2209], ["Si", 0.625, 0.875, 0.2209], ["Si", 0.875, 0.625, 0.2209], ["Si", 0.0, 0.25, 0.1767], ["Si", 0.25, 0.0, 0.1767], ["Si", 0.0, 0.75, 0.1767], ["Si", 0.25, 0.5, 0.1767], ["Si", 0.5, 0.25, 0.1767], ["Si", 0.75, 0.0, 0.1767], ["Si", 0.5, 0.75, 0.1767], ["Si", 0.75, 0.5, 0.1767], ["Si", 0.125, 0.125, 0.1325], ["Si", 0.375, 0.375, 0.1325], ["Si", 0.125, 0.625, 0.1325], ["Si", 0.375, 0.875, 0.1325], ["Si", 0.625, 0.125, 0.1325], ["Si", 0.875, 0.375, 0.1325], ["Si", 0.625, 0.625, 0.1325], ["Si", 0.875, 0.875, 0.1325], ["Si", 0.0009, 0.9989, 0.0892], ["Si", 0.2473, 0.254, 0.0875], ["Si", 0.9917, 0.5064, 0.0873], ["Si", 0.2551, 0.7409, 0.0891], ["Si", 0.5058, 0.996, 0.0877], ["Si", 0.7484, 0.2514, 0.0893], ["Si", 0.4945, 0.5035, 0.0866], ["Si", 0.7455, 0.7527, 0.0855], ["Si", 0.1194, 0.3834, 0.0444], ["Si", 0.3752, 0.1211, 0.0467], ["Si", 0.1225, 0.8612, 0.0495], ["Si", 0.3659, 0.6183, 0.038], ["Si", 0.6199, 0.3742, 0.0453], ["Si", 0.8746, 0.1254, 0.0466], ["Si", 0.6246, 0.8752, 0.0374], ["Si", 0.8596, 0.6238, 0.0396], ["Si", 0.972, 0.2735, 0.0038], ["Si", 0.2654, 0.9682, 0.0088], ["Si", 0.0091, 0.7366, 0.0014], ["Si", 0.2013, 0.5231, 0.9901], ["Si", 0.5177, 0.2277, 0.0027], ["Si", 0.737, 0.0343, 0.998], ["Si", 0.47, 0.7683, 0.9944], ["Si", 0.7497, 0.4717, 0.9951], ["O", 0.6677, 0.4873, 0.9486], ["O", 0.3526, 0.9949, 0.6371], ["O", 0.5124, 0.0286, 0.553], ["N", 0.3242, 0.0307, 0.738], ["O", 0.1304, 0.1313, 0.7992], ["N", 0.9745, 0.7059, 0.6889], ["Lu", 0.61, 0.4558, 0.5305], ["N", 0.8668, 0.3759, 0.9822], ["N", 0.0396, 0.2318, 0.9544], ["N", 0.1058, 0.6371, 0.9758], ["Ga", 0.2263, 0.8877, 0.7465], ["O", 0.9499, 0.7358, 0.8464], ["O", 0.6963, 0.3217, 0.629], ["O", 0.2373, 0.4668, 0.5379], ["Lu", 0.7408, 0.1065, 0.8894], ["Lu", 0.2384, 0.2352, 0.9594], ["Lu", 0.0431, 0.3741, 0.6658], ["O", 0.5329, 0.5158, 0.6709], ["Lu", 0.0638, 0.5427, 0.5528], ["O", 0.1931, 0.6869, 0.5804], ["O", 0.3555, 0.3034, 0.7768], ["O", 0.8042, 0.024, 0.9504], ["Ga", 0.3893, 0.9334, 0.5275], ["O", 0.4755, 0.5269, 0.581], ["N", 0.2506, 0.763, 0.7029], ["Ga", 0.1268, 0.6459, 0.711], ["O", 0.5415, 0.7959, 0.8365], ["Lu", 0.0666, 0.7158, 0.9083], ["O", 0.9592, 0.8232, 0.9613], ["O", 0.0166, 0.5494, 0.488], ["O", 0.4197, 0.7981, 0.5667], ["O", 0.816, 0.1448, 0.5743], ["Ga", 0.8305, 0.6127, 0.7004], ["O", 0.8847, 0.3804, 0.4486], ["O", 0.6016, 0.0421, 0.7485], ["O", 0.0506, 0.9357, 0.7516], ["O", 0.7124, 0.8182, 0.5873], ["Lu", 0.3082, 0.2953, 0.542], ["O", 0.7507, 0.9243, 0.8614], ["O", 0.9449, 0.7287, 0.5633], ["O", 0.6662, 0.5251, 0.8298], ["Lu", 0.0144, 0.0096, 0.9392], ["Lu", 0.543, 0.9147, 0.6053], ["Lu", 0.5946, 0.8513, 0.8972], ["O", 0.0036, 0.1802, 0.6408], ["Lu", 0.4591, 0.9299, 0.7928], ["O", 0.5082, 0.267, 0.6838], ["O", 0.3024, 0.2614, 0.6104], ["Ga", 0.9593, 0.2369, 0.5805], ["Ga", 0.9594, 0.3699, 0.9292], ["O", 0.9357, 0.5092, 0.8965], ["O", 0.805, 0.8345, 0.7625], ["O", 0.1388, 0.8906, 0.903], ["O", 0.5563, 0.0349, 0.9024], ["Lu", 0.9982, 0.2393, 0.8377], ["Lu", 0.4519, 0.1963, 0.8844], ["O", 0.8607, 0.1204, 0.7918], ["O", 0.8652, 0.9567, 0.6816], ["O", 0.5889, 0.0774, 0.4705], ["O", 0.1402, 0.3834, 0.837], ["Lu", 0.9927, 0.1279, 0.7378], ["Lu", 0.7892, 0.1341, 0.6463], ["Lu", 0.1908, 0.0884, 0.6113], ["Ga", 0.7611, 0.4437, 0.7852], ["Ga", 0.2951, 0.1495, 0.7803], ["Ga", 0.9392, 0.8434, 0.7233], ["O", 0.6473, 0.3179, 0.7697], ["O", 0.6262, 0.1336, 0.9878], ["Ga", 0.7808, 0.7032, 0.5477], ["O", 0.2368, 0.206, 0.4808], ["N", 0.4233, 0.4186, 0.876], ["N", 0.724, 0.5576, 0.7429], ["O", 0.729, 0.7004, 0.4912], ["O", 0.2588, 0.162, 0.8979], ["Ga", 0.7162, 0.1614, 0.7618], ["O", 0.8052, 0.2099, 0.7108], ["O", 0.7379, 0.7268, 0.667], ["N", 0.2729, 0.8483, 0.8048], ["O", 0.0249, 0.9938, 0.4914], ["N", 0.7316, 0.5542, 0.5746], ["Ga", 0.252, 0.4629, 0.8795], ["Lu", 0.2788, 0.8082, 0.6328], ["Lu", 0.6661, 0.3829, 0.6988], ["O", 0.5127, 0.7155, 0.9464], ["O", 0.1838, 0.0446, 0.9746], ["O", 0.0952, 0.5899, 0.7678], ["Lu", 0.018, 0.5546, 0.8302], ["O", 0.4558, 0.2791, 0.957], ["Lu", 0.1072, 0.8366, 0.5444], ["O", 0.5119, 0.2947, 0.553], ["O", 0.084, 0.2908, 0.7271], ["O", 0.8628, 0.2717, 0.8895], ["O", 0.1044, 0.1998, 0.5539], ["Lu", 0.6687, 0.7045, 0.7943], ["O", 0.1845, 0.4946, 0.6898], ["O", 0.2263, 0.7452, 0.4937], ["O", 0.8688, 0.8674, 0.4551], ["O", 0.4905, 0.5511, 0.4879], ["O", 0.7058, 0.3071, 0.4935], ["N", 0.196, 0.6202, 0.8631], ["Lu", 0.2049, 0.0084, 0.8556], ["Lu", 0.4856, 0.4214, 0.809], ["Lu", 0.4543, 0.0876, 0.6903], ["N", 0.9737, 0.4036, 0.5931], ["Lu", 0.9051, 0.8153, 0.6286], ["O", 0.8999, 0.3964, 0.8099], ["Ga", 0.1477, 0.0911, 0.5101], ["O", 0.5468, 0.7851, 0.7465], ["N", 0.2536, 0.4447, 0.9453], ["Lu", 0.5962, 0.6414, 0.622], ["Lu", 0.6756, 0.8851, 0.707], ["O", 0.3674, 0.8779, 0.9852], ["N", 0.3742, 0.5662, 0.7776], ["Lu", 0.4577, 0.4869, 0.9407], ["O", 0.6259, 0.0196, 0.6566], ["Ga", 0.8135, 0.4429, 0.6099], ["Lu", 0.4732, 0.3574, 0.6239], ["Lu", 0.4294, 0.6542, 0.7148], ["Lu", 0.2083, 0.4242, 0.7599], ["N", 0.3973, 0.9, 0.4668], ["Ga", 0.2829, 0.6782, 0.8146], ["O", 0.0866, 0.9028, 0.614], ["O", 0.4756, 0.7717, 0.6529], ["Lu", 0.3507, 0.6279, 0.5383], ["O", 0.3872, 0.0842, 0.8288], ["N", 0.2397, 0.9954, 0.5476], ["O", 0.6322, 0.2618, 0.8642], ["O", 0.9876, 0.0528, 0.8688], ["Lu", 0.6445, 0.1509, 0.5306], ["O", 0.3765, 0.3709, 0.4541], ["Lu", 0.9088, 0.9134, 0.8247], ["Lu", 0.7346, 0.4218, 0.8849], ["O", 0.8582, 0.4631, 0.6711]]}, "structure_after_r2scan": {"lattice_angstrom": [[10.88, 0.0, 0.0], [0.0, 10.88, 0.0], [0.0, 0.0, 30.789]], "sites_fractional": [["Si", 0.9722, 0.9686, 0.4423], ["Si", 0.2796, 0.2657, 0.4336], ["Si", 0.9886, 0.4882, 0.4421], ["Si", 0.2867, 0.7934, 0.4477], ["Si", 0.5034, 0.9914, 0.4387], ["Si", 0.7678, 0.2932, 0.4429], ["Si", 0.4659, 0.4869, 0.4396], ["Si", 0.7701, 0.7567, 0.4439], ["Si", 0.128, 0.3782, 0.3977], ["Si", 0.3862, 0.1215, 0.3936], ["Si", 0.1306, 0.8784, 0.4005], ["Si", 0.3669, 0.6367, 0.3992], ["Si", 0.6229, 0.3871, 0.3978], ["Si", 0.8675, 0.1274, 0.4037], ["Si", 0.6292, 0.865, 0.3981], ["Si", 0.8802, 0.6251, 0.3976], ["Si", 0.9986, 0.2475, 0.3557], ["Si", 0.2496, 0.0016, 0.3529], ["Si", 0.0055, 0.752, 0.3542], ["Si", 0.2496, 0.5045, 0.3534], ["Si", 0.5058, 0.2546, 0.3523], ["Si", 0.7501, 0.9997, 0.3551], ["Si", 0.5009, 0.748, 0.3534], ["Si", 0.7519, 0.5051, 0.3529], ["Si", 0.125, 0.125, 0.3092], ["Si", 0.375, 0.375, 0.3092], ["Si", 0.125, 0.625, 0.3092], ["Si", 0.375, 0.875, 0.3092], ["Si", 0.625, 0.125, 0.3092], ["Si", 0.875, 0.375, 0.3092], ["Si", 0.625, 0.625, 0.3092], ["Si", 0.875, 0.875, 0.3092], ["Si", 0.0, 0.0, 0.265], ["Si", 0.25, 0.25, 0.265], ["Si", 0.0, 0.5, 0.265], ["Si", 0.25, 0.75, 0.265], ["Si", 0.5, 0.0, 0.265], ["Si", 0.75, 0.25, 0.265], ["Si", 0.5, 0.5, 0.265], ["Si", 0.75, 0.75, 0.265], ["Si", 0.125, 0.375, 0.2209], ["Si", 0.375, 0.125, 0.2209], ["Si", 0.125, 0.875, 0.2209], ["Si", 0.375, 0.625, 0.2209], ["Si", 0.625, 0.375, 0.2209], ["Si", 0.875, 0.125, 0.2209], ["Si", 0.625, 0.875, 0.2209], ["Si", 0.875, 0.625, 0.2209], ["Si", 0.0, 0.25, 0.1767], ["Si", 0.25, 0.0, 0.1767], ["Si", 0.0, 0.75, 0.1767], ["Si", 0.25, 0.5, 0.1767], ["Si", 0.5, 0.25, 0.1767], ["Si", 0.75, 0.0, 0.1767], ["Si", 0.5, 0.75, 0.1767], ["Si", 0.75, 0.5, 0.1767], ["Si", 0.125, 0.125, 0.1325], ["Si", 0.375, 0.375, 0.1325], ["Si", 0.125, 0.625, 0.1325], ["Si", 0.375, 0.875, 0.1325], ["Si", 0.625, 0.125, 0.1325], ["Si", 0.875, 0.375, 0.1325], ["Si", 0.625, 0.625, 0.1325], ["Si", 0.875, 0.875, 0.1325], ["Si", 0.0025, 0.9979, 0.0898], ["Si", 0.249, 0.252, 0.0876], ["Si", 0.9929, 0.5051, 0.0876], ["Si", 0.257, 0.7395, 0.089], ["Si", 0.5043, 0.9955, 0.087], ["Si", 0.7497, 0.2501, 0.0898], ["Si", 0.4971, 0.5014, 0.087], ["Si", 0.7479, 0.7507, 0.0857], ["Si", 0.1213, 0.3807, 0.0451], ["Si", 0.372, 0.1187, 0.0444], ["Si", 0.1254, 0.8634, 0.05], ["Si", 0.3693, 0.6133, 0.0381], ["Si", 0.623, 0.3732, 0.0455], ["Si", 0.876, 0.1231, 0.0475], ["Si", 0.6258, 0.8727, 0.0379], ["Si", 0.8621, 0.6221, 0.0393], ["Si", 0.9762, 0.2689, 0.0051], ["Si", 0.266, 0.9603, 0.0053], ["Si", 0.017, 0.7342, 0.0032], ["Si", 0.2075, 0.5156, 0.991], ["Si", 0.5211, 0.2264, 0.0033], ["Si", 0.7374, 0.0316, 0.9997], ["Si", 0.4756, 0.7616, 0.9954], ["Si", 0.755, 0.4674, 0.9947], ["O", 0.6749, 0.4834, 0.948], ["O", 0.3602, 0.9861, 0.6379], ["O", 0.5176, 0.0241, 0.5533], ["N", 0.3328, 0.0253, 0.7385], ["O", 0.15, 0.1075, 0.8096], ["N", 0.985, 0.7001, 0.6887], ["Lu", 0.617, 0.4518, 0.5295], ["N", 0.8747, 0.3739, 0.9831], ["N", 0.0435, 0.2196, 0.957], ["N", 0.1165, 0.6357, 0.9782], ["Ga", 0.2379, 0.8822, 0.7467], ["O", 0.8931, 0.7062, 0.8329], ["O", 0.7004, 0.3168, 0.6277], ["O", 0.2434, 0.4589, 0.5397], ["Lu", 0.7563, 0.1072, 0.8902], ["Lu", 0.2429, 0.2225, 0.958], ["Lu", 0.0429, 0.3668, 0.6681], ["O", 0.54, 0.5101, 0.6714], ["Lu", 0.07, 0.536, 0.5538], ["O", 0.201, 0.6798, 0.5812], ["O", 0.3596, 0.2933, 0.7784], ["O", 0.806, 0.0164, 0.9524], ["Ga", 0.3963, 0.9274, 0.5267], ["O", 0.4843, 0.522, 0.5811], ["N", 0.2637, 0.7532, 0.7039], ["Ga", 0.137, 0.6383, 0.7109], ["O", 0.5601, 0.7904, 0.839], ["Lu", 0.0611, 0.6896, 0.9115], ["O", 0.969, 0.8161, 0.9613], ["O", 0.0227, 0.5437, 0.4888], ["O", 0.427, 0.7919, 0.5659], ["O", 0.8241, 0.1389, 0.5738], ["Ga", 0.84, 0.6078, 0.7012], ["O", 0.89, 0.3768, 0.4498], ["O", 0.6093, 0.0357, 0.7478], ["O", 0.0649, 0.9339, 0.7489], ["O", 0.7215, 0.814, 0.5875], ["Lu", 0.3146, 0.2874, 0.5409], ["O", 0.7643, 0.92, 0.8629], ["O", 0.9531, 0.7228, 0.5635], ["O", 0.6657, 0.519, 0.8294], ["Lu", 0.0077, 0.0028, 0.9364], ["Lu", 0.5494, 0.908, 0.605], ["Lu", 0.6127, 0.849, 0.8996], ["O", 0.0106, 0.171, 0.6439], ["Lu", 0.4771, 0.9162, 0.7936], ["O", 0.5156, 0.2609, 0.6829], ["O", 0.3134, 0.2514, 0.6094], ["Ga", 0.968, 0.2291, 0.5817], ["Ga", 0.9704, 0.3645, 0.9303], ["O", 0.9526, 0.5146, 0.8997], ["O", 0.8171, 0.8413, 0.7603], ["O", 0.0801, 0.8744, 0.8822], ["O", 0.5673, 0.0304, 0.9037], ["Lu", 0.0005, 0.2292, 0.8333], ["Lu", 0.4638, 0.19, 0.8845], ["O", 0.8737, 0.1149, 0.787], ["O", 0.8767, 0.9551, 0.6805], ["O", 0.5898, 0.0724, 0.4705], ["O", 0.1415, 0.3781, 0.834], ["Lu", 0.9865, 0.1135, 0.7268], ["Lu", 0.7874, 0.1281, 0.6441], ["Lu", 0.2014, 0.0803, 0.6113], ["Ga", 0.7609, 0.4395, 0.785], ["Ga", 0.3051, 0.137, 0.7831], ["Ga", 0.9514, 0.8378, 0.7232], ["O", 0.6528, 0.3106, 0.7691], ["O", 0.6311, 0.134, 0.9883], ["Ga", 0.7884, 0.6995, 0.5472], ["O", 0.2359, 0.2032, 0.4802], ["N", 0.422, 0.4125, 0.8752], ["N", 0.7324, 0.5575, 0.7439], ["O", 0.7313, 0.6976, 0.491], ["O", 0.2717, 0.1506, 0.8977], ["Ga", 0.7236, 0.1549, 0.7606], ["O", 0.804, 0.2047, 0.708], ["O", 0.7484, 0.7196, 0.6667], ["N", 0.2879, 0.8397, 0.8051], ["O", 0.0277, 0.9886, 0.4922], ["N", 0.7405, 0.5496, 0.5739], ["Ga", 0.2513, 0.4569, 0.8783], ["Lu", 0.2865, 0.7996, 0.6341], ["Lu", 0.6715, 0.3776, 0.6987], ["O", 0.5196, 0.7086, 0.9477], ["O", 0.1907, 0.0173, 0.9648], ["O", 0.1023, 0.5856, 0.7679], ["Lu", 0.0141, 0.5495, 0.8275], ["O", 0.4614, 0.2782, 0.9573], ["Lu", 0.1163, 0.8302, 0.5447], ["O", 0.5193, 0.2898, 0.5519], ["O", 0.0785, 0.279, 0.731], ["O", 0.8755, 0.2797, 0.8898], ["O", 0.1117, 0.1911, 0.5549], ["Lu", 0.7067, 0.7048, 0.8004], ["O", 0.1845, 0.4824, 0.6908], ["O", 0.2334, 0.7387, 0.4943], ["O", 0.8697, 0.8656, 0.4554], ["O", 0.4935, 0.5465, 0.4881], ["O", 0.7098, 0.3019, 0.4925], ["N", 0.1922, 0.6168, 0.8631], ["Lu", 0.2282, 0.989, 0.8568], ["Lu", 0.488, 0.4189, 0.8093], ["Lu", 0.463, 0.0818, 0.691], ["N", 0.9812, 0.3955, 0.5947], ["Lu", 0.9131, 0.8097, 0.6288], ["O", 0.894, 0.3937, 0.814], ["Ga", 0.1533, 0.0845, 0.5098], ["O", 0.561, 0.7785, 0.7483], ["N", 0.2542, 0.4367, 0.9455], ["Lu", 0.6043, 0.634, 0.6228], ["Lu", 0.6847, 0.8757, 0.7074], ["O", 0.3713, 0.8686, 0.985], ["N", 0.3728, 0.5562, 0.7774], ["Lu", 0.4608, 0.4801, 0.9391], ["O", 0.6321, 0.0121, 0.6565], ["Ga", 0.8196, 0.4369, 0.6094], ["Lu", 0.4808, 0.3506, 0.6227], ["Lu", 0.4439, 0.6486, 0.7174], ["Lu", 0.2118, 0.4131, 0.7615], ["N", 0.3983, 0.8972, 0.4658], ["Ga", 0.2839, 0.6692, 0.814], ["O", 0.0971, 0.8961, 0.6149], ["O", 0.4857, 0.7655, 0.6529], ["Lu", 0.3567, 0.6207, 0.5387], ["O", 0.4078, 0.0732, 0.8296], ["N", 0.2474, 0.9903, 0.5473], ["O", 0.6432, 0.2622, 0.8671], ["O", 0.9562, 0.0691, 0.8725], ["Lu", 0.6497, 0.1454, 0.5297], ["O", 0.3781, 0.3675, 0.4542], ["Lu", 0.9287, 0.9067, 0.8296], ["Lu", 0.7463, 0.4229, 0.8838], ["O", 0.8597, 0.457, 0.6714]]}, "definitions": "The barrier for holes is the channel's valence edge less the insulator's, and that for electrons is the insulator's conduction edge less the channel's. By our own rule, the glass's valence edge passes over one filled level for every 20 anions, which in oxides usually puts it 0.2 to 0.7 eV under the highest, and with nitrogen can put it further. Its conduction edge passes over up to as many empty levels that are spread over fewer than ten atoms.", "run_times": ["r²SCAN and HSE06 on the channel's crystal in our DFT code (8 atoms): 26 s on 16 vCPUs (Intel Xeon).", "melt, quench and vibrations of the glass with PET-MAD, 6 runs (111 atoms): 1,173 to 3,582 s each on 4 vCPUs (AMD EPYC, Intel Xeon).", "r²SCAN relaxation of the glass in our DFT code, 6 runs (111 atoms): 244 to 624 s each on 16 vCPUs (AMD EPYC, Intel Xeon).", "levels of the glass in our DFT code, once with HSE06 and twice with dielectric-dependent PBE0, 6 runs (111 atoms): 825 to 2,469 s each on 16 vCPUs (Intel Xeon).", "melt and quench of the insulator on the channel with PET-MAD, 10 runs (221 atoms): 645 to 1,424 s each on 16 vCPUs (AMD EPYC, Intel Xeon).", "r²SCAN relaxation of the stack in our DFT code, 10 runs (221 atoms): 198 to 545 s each on 16 vCPUs (AMD EPYC, Intel Xeon)."]}